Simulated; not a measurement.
{"formula": "MgCd2Te3", "space_group": "Cc", "property": "point defect", "of": {"defect": "Li on Cd's site", "site": ["Cd", "4a", 0.0013, 0.4166, 0.0012]}, "method": {"name": "r²SCAN+rVV10 supercell at one k-point, searched from several starting structures in PBEsol, corrected for its size, and set against HSE06's band edges", "program": "VASP 6.6.1, with our DFT code for the band edges and the permittivity, and pydefect 0.10.1 for the correction", "known_error": "Twenty-four acceptors' levels were 0.26 eV from measured ones on average, and mostly too deep; formation energies were 0.5 eV off for Schottky and Frenkel pairs, nearly all in halides, and a like calculation of neutral oxygen vacancies was 0.8 eV off."}, "notes": ["Charges from +1 to −1 were calculated, in a supercell of 48 atoms whose images lie 12.1 Å apart. There, at one mean-value k-point, away from Γ, VASP relaxed eleven defect structures with PBEsol, and then, with r²SCAN+rVV10, the best at each charge that the defect held. A relaxation stops, often at its first step in the second functional, once it is predicted to gain under 4 meV more in the first or 8 meV in the second, and that gain is counted. One that runs out of steps may have up to 50 meV left. The size correction (after Kumagai and Oba) uses a static permittivity of 9.1 to 9.2 by axis. Of two sites it is on the one that is lowest at a charge of −1, by 0.00 eV in PBEsol. Its other charges were started only there, and on another site its levels may differ.", "Only the nearest neighbours are listed, so longer bonds may be left out.", "The remaining notes are on the crystal's structure and ground state.", "The gap in r²SCAN+rVV10 is typically 20 to 30% too narrow, by our tests.", "With spin–orbit coupling a gap in r²SCAN+rVV10 is usually too narrow, so it needn't be nearer the real one than the gap without."], "values": {"host_band_gap_eV": 2.15, "stable_charges": [0, -1], "transition_levels": [{"charges": "0/-1", "above_valence_band_eV": 0.1, "below_conduction_band_eV": 2.05, "kind": "shallow acceptor"}], "formation_energy_with_fermi_level_at_valence_band_top_eV": {"+1": 1.27, "0": 1.2, "-1": 1.3}, "formation_energy_with_fermi_level_in_mid_gap_eV": 0.22, "growth_for_these_energies": {"favours_the_defect": "most", "chemical_potentials_from_elements_at_0_K_eV": {"Li": -1.72, "Cd": -0.94}, "in_equilibrium_with": ["solid CdTe from the Materials Project", "solid MgTe from the Materials Project", "solid Li₂Te from the Materials Project", "solid MgTe₂ from the Materials Project"]}}, "structure": {"cell": {"a": 7.946, "b": 13.766, "c": 7.953, "beta": 109.47}, "sites": [["Mg", "4a", 0, 0.0829, 0], ["Cd", "4a", 0.0007, 0.2493, 0.5018], ["Cd", "4a", 0.0013, 0.4166, 0.0012], ["Te", "4a", 0.3715, 0.0836, 0.1244], ["Te", "4a", 0.3776, 0.2522, 0.6251], ["Te", "4a", 0.3784, 0.4189, 0.1291]], "relaxed_in": "r²SCAN+rVV10", "starting_structure": "a calculated one from the Alexandria database"}, "ground_state": {"method": "r²SCAN+rVV10", "program": "our DFT code", "energy_above_hull_meV_per_atom": 2, "magnetic_order": "none"}, "notes_on_the_results": {"notes": ["Aligned by the mean electrostatic potential, HSE06's valence-band top lies 0.24 eV below r²SCAN+rVV10's, and its conduction-band bottom 0.13 eV above r²SCAN+rVV10's, whose gap is 1.78 eV with the supercell's settings. These values leave out spin–orbit coupling, which narrows the ground state's gap by 0.26 eV. Unless it is said below, a deep level stays put while those edges move, so its depth changes by that edge's shift.", "The level (0/−1) is shallow: no deeper state of its hole was found by a search that began in PBEsol, and a hydrogen-like model with a calculated band mass of 0.59 free-electron masses binds it by roughly 0.095 eV. No positive state was found to be stable in the gap (though +1 misses by only 0.07 eV).", "At a charge of −1, it has 4 Te at 2.74 Å, where Cd had 4 Te at 2.83 Å.", "At a charge of +1 it or the atoms near it can rearrange, but the best such structure that was found misses being stable by 0.07 eV where it comes nearest: it has 4 Te at 2.62 to 2.80 Å, where Cd had 4 Te at 2.83 Å, and lies 0.6 Å off the site, and 2 Te atoms have moved 0.8 to 1.0 Å off their sites, and two Te have formed a bond of 2.84 Å.", "These energies put the crystal 2 meV per atom above its competing phases of other formulas, which is within the functional's error, so it is taken as level with them, which narrows the chemical potentials' range or fixes them.", "With the Fermi level less than 0.85 eV below the conduction-band bottom its energy is below zero, so it would form until it had pushed the Fermi level back."]}, "run_times": {"this_property": ["Our DFT code, r²SCAN single point, 2 runs (12 atoms): 16 s (3×3×3 k-mesh) and 43 s (96 k-points) on 4 vCPUs (Intel Xeon 6975P-C).", "Our DFT code, r²SCAN single point with band energies, 3 runs (12 atoms): from 18 s (3×3×3 k-mesh, bands at 5 k-points) to 40 s (3×3×3 k-mesh, bands at 80 k-points) on 4 vCPUs, summing to 88 s.", "Our DFT code, HSE06 single point (12 atoms, 3×3×3 k-mesh): 2.4 min on 16 vCPUs (AMD EPYC).", "Our DFT code, r²SCAN DFPT Γ-point phonons, permittivity and Born charges with their ground state (12 atoms, 36 k-points, 180-point k-mesh for the density and further k-points of its own for the field's response): 11 s on one H100 GPU.", "pydefect, finite-size charge corrections, 10 runs: 2 to 4 s each on 4 vCPUs (AMD EPYC), summing to 29 s.", "Its runs, timed or not, include those on the perfect crystal, and any on an element, but not those behind its hull of competing phases."]}}